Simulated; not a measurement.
{"material": "amorphous SiO₂/largely crystalline HfO₂ with an oxide layer of 50% Ba and 50% In", "family": "dipole layers between amorphous silica and largely crystalline hafnia", "design": {"dopant": "In", "codopant": "Ba", "share": 50}, "added_cations_1e14_per_cm2": {"Ba": 3.63, "In": 3.63}, "method": "Learned potentials made this structure. NEP89 quenched the two films, and PET-MAD relaxed them, and then, with every mass set to 25 u, melted the middle of the stack at 5000 K, held it at 3200 K for 4.5 ps, cooled it to 1400 K in 9 ps and then to 100 K, and relaxed it. r²SCAN at 500 eV (PAW, Γ point, dipole correction) then relaxed it for up to 12 steps, towards 0.12 eV/Å. Atoms tagged 0 stayed where the potentials put them, and those tagged 2 moved as one body. The undoped stacks' and crystalline oxides' values were calculated beforehand in the DFT code, with the same PAW files. A threshold shift is the vacuum step of a blank, which is the same stack with a layer of HfO₂, less this stack's.", "check_against_measurements": "This method missed its check: for six elements, differences between mean shifts were 0.32 V off, where 0.25 was allowed and predicting no change gives 0.44. That supports a large change's direction, and not its size. The other quantities are unchecked. No measured shift was compared for Ba. No measured shift was compared for In.", "limits": "There is no silicon channel, gate metal or fixed charge, and the layer was put at the interface by hand. The potentials have no explicit long-range electrostatics. PET-MAD's energies favour large dipoles more than r²SCAN's do, so it probably exaggerates differences between layers. The slab's free faces can set its gap. The melt's height is fixed by an assumed volume for each oxide, which the added thickness mostly repeats.", "note": "This is one small glass. Its step scatters from glass to glass by 0.6 to 1.2 V, depending on the layer, so only the mean of many is a prediction. A state's shares are as the DFT code divides it among the atoms, and another division would give other shares.", "zero_of_the_shifts": "The blank only adds HfO₂ to HfO₂, which should shift nothing, yet its vacuum step lies 0.26 ± 0.05 V from that of the stack with no layer, for an unknown cause. So the zero of these shifts is unsure by about that much, and those from the blank were mostly more negative than the measured ones.", "threshold_shift_of_all_cells_V": {"mean": -0.942, "standard_error": 0.076, "cells": 127, "mean_from_the_stack_with_no_layer": -0.672}, "r2SCAN": {"vacuum_step_hafnia_less_silica_eV": 0.602, "slab_gap_eV": 2.408, "highest_filled_state_shares": {"O": 0.95, "Si": 0.0, "Hf": 0.04, "In": 0.0, "Ba": 0.0}, "lowest_empty_state_shares": {"O": 0.54, "Si": 0.03, "Hf": 0.02, "In": 0.39, "Ba": 0.02}, "threshold_shift_V": -2.282, "largest_force_left_eV_per_angstrom": 0.116, "dopants": {"Ba": {"effective_coordination_number": 6.17, "oxygen_bond_angstrom": 2.762, "share_of_its_oxygens_on_Si": 0.48, "share_of_its_oxygens_on_Hf": 0.67}, "In": {"effective_coordination_number": 4.7, "oxygen_bond_angstrom": 2.137, "share_of_its_oxygens_on_Si": 0.33, "share_of_its_oxygens_on_Hf": 0.6}}, "Si_O_Si_bridges": 43, "oxygens_on_one_Si": 10, "O_O_bonds": 0}, "structure_from_the_learned_potentials": {"cell_angstrom": [10.5, 10.5, 30.0], "elements": "O O Si O O Si O Si Si O O O Si O O O O O O O O O O Si O O O O O Si Si O Si Si O O O O Si O O O O Si Si O Si Si Si O O Si Si O Si O O O Si O O O Si O Si O O Si O O O Si O O Hf O O O Hf O Hf O O O O O O Hf O O Hf O O O O O Hf O Hf O Hf O Hf O Hf Hf O Hf Hf Hf O Hf O O Hf O O Hf O Hf O Hf O O O O O O O O Hf Hf O Hf O O O O Hf O Hf O O O O In Ba O In O O O Ba In O O Ba O In O Ba O", "tags": "101110010000011110111100011001100101111000100010100000101101001000011010121221211211122112111121122211222212222121212122112212211112111222211212111111111111111111", "positions_angstrom": [[7.238, 8.261, 11.913], [4.267, 9.809, 9.049], [1.964, 0.907, 11.9], [0.413, 0.728, 11.501], [8.935, 9.767, 10.83], [1.011, 0.326, 7.002], [6.202, 9.382, 7.128], [5.786, 0.847, 14.513], [4.406, 6.244, 7.47], [1.91, 1.123, 5.9], [3.037, 5.492, 7.861], [6.726, 3.792, 5.441], [10.164, 8.204, 6.889], [1.088, 6.447, 10.285], [9.235, 0.16, 13.424], [0.264, 8.722, 12.405], [9.045, 3.803, 11.555], [7.624, 4.59, 7.859], [2.224, 8.893, 10.564], [6.638, 7.447, 14.242], [2.408, 10.124, 12.818], [2.86, 0.905, 10.532], [8.337, 10.475, 8.119], [10.288, 6.881, 9.43], [7.386, 8.302, 9.167], [2.023, 4.036, 9.682], [5.933, 9.938, 13.67], [5.408, 3.419, 7.722], [9.9, 5.67, 8.424], [1.89, 8.707, 12.165], [6.124, 8.424, 13.096], [10.489, 1.35, 7.707], [3.357, 1.663, 6.427], [1.926, 5.191, 10.839], [8.288, 2.269, 6.787], [2.218, 2.328, 12.543], [3.453, 5.686, 11.22], [4.627, 5.62, 13.54], [8.121, 8.387, 10.6], [9.252, 4.658, 5.937], [2.946, 2.609, 7.708], [0.332, 9.541, 6.276], [4.919, 1.989, 13.754], [2.288, 4.052, 8.036], [7.985, 3.82, 6.468], [8.599, 2.178, 9.423], [7.997, 2.952, 10.713], [4.647, 9.438, 7.508], [2.772, 10.074, 9.575], [0.233, 6.815, 6.254], [1.908, 10.267, 8.226], [6.268, 4.406, 8.712], [8.918, 1.454, 8.025], [4.84, 5.424, 6.104], [1.434, 3.491, 13.411], [10.433, 8.205, 8.503], [2.41, 7.356, 12.882], [6.665, 3.878, 10.157], [7.622, 9.087, 7.782], [9.162, 7.125, 10.585], [4.16, 0.255, 6.654], [5.475, 5.844, 8.679], [9.893, 10.103, 12.082], [4.175, 7.852, 7.26], [10.364, 5.351, 6.892], [8.543, 8.26, 6.729], [1.026, 4.237, 7.035], [3.871, 6.607, 12.558], [4.769, 7.942, 12.311], [4.233, 2.712, 5.51], [7.226, 1.998, 11.776], [5.255, 3.833, 6.126], [2.512, 3.886, 14.526], [6.61, 0.716, 24.499], [6.74, 2.48, 20.363], [6.613, 4.215, 24.509], [1.359, 0.714, 24.5], [8.152, 1.526, 19.366], [2.654, 9.456, 24.131], [9.721, 1.493, 16.453], [6.634, 5.883, 20.322], [9.38, 2.463, 22.74], [2.954, 10.331, 20.134], [7.725, 4.25, 19.971], [4.671, 8.872, 18.493], [9.052, 7.715, 24.552], [6.658, 5.962, 22.547], [4.723, 9.565, 20.347], [5.348, 4.028, 15.918], [6.655, 9.465, 22.542], [1.051, 6.097, 20.327], [0.252, 0.676, 20.885], [2.473, 7.687, 20.09], [0.342, 4.478, 16.409], [6.659, 2.472, 22.545], [10.482, 6.396, 18.616], [1.031, 6.219, 16.984], [1.407, 5.96, 22.547], [2.657, 2.459, 24.133], [6.611, 7.716, 24.501], [3.887, 2.68, 15.565], [5.297, 4.148, 20.907], [7.906, 9.462, 24.126], [4.127, 9.458, 22.74], [10.493, 0.713, 23.026], [7.907, 2.461, 24.13], [7.55, 6.009, 16.385], [7.907, 5.962, 24.132], [2.656, 5.957, 24.135], [10.492, 7.712, 23.026], [3.8, 7.709, 24.558], [3.853, 7.032, 18.754], [3.805, 4.208, 24.559], [5.675, 2.658, 18.672], [5.241, 7.71, 23.03], [0.072, 7.752, 20.96], [4.129, 5.96, 22.747], [0.96, 2.622, 16.604], [1.358, 7.709, 24.502], [10.496, 4.213, 23.03], [5.19, 7.611, 20.852], [1.236, 9.377, 20.374], [9.051, 0.71, 24.551], [9.378, 9.464, 22.734], [3.014, 2.698, 20.187], [3.799, 0.704, 24.553], [1.409, 2.469, 22.546], [0.603, 2.161, 18.511], [0.336, 4.243, 20.864], [5.57, 0.757, 20.897], [4.097, 3.795, 19.024], [5.246, 4.212, 23.034], [5.247, 5.613, 18.755], [1.154, 2.458, 20.415], [3.001, 3.207, 17.324], [4.132, 2.462, 22.746], [1.405, 9.46, 22.544], [9.055, 4.21, 24.553], [5.241, 0.71, 23.028], [7.316, 1.409, 14.813], [6.272, 5.504, 14.962], [1.362, 4.212, 24.508], [8.484, 9.481, 17.121], [9.379, 5.962, 22.743], [7.605, 4.447, 14.019], [9.566, 0.459, 18.447], [4.701, 3.12, 11.671], [2.177, 1.432, 15.593], [8.772, 10.478, 15.416], [7.691, 7.115, 19.295], [1.273, 4.683, 12.25], [4.934, 0.806, 15.892], [9.522, 6.166, 13.598], [8.492, 2.647, 13.385], [0.597, 9.614, 18.51], [2.538, 5.348, 19.098], [7.807, 3.539, 17.367], [2.84, 7.161, 17.028], [8.631, 7.413, 17.521], [10.297, 7.287, 15.936], [2.864, 9.87, 16.913], [10.498, 3.092, 14.002]]}, "structure_after_r2SCAN": {"cell_angstrom": [10.5, 10.5, 30.0], "elements": "O O Si O O Si O Si Si O O O Si O O O O O O O O O O Si O O O O O Si Si O Si Si O O O O Si O O O O Si Si O Si Si Si O O Si Si O Si O O O Si O O O Si O Si O O Si O O O Si O O Hf O O O Hf O Hf O O O O O O Hf O O Hf O O O O O Hf O Hf O Hf O Hf O Hf Hf O Hf Hf Hf O Hf O O Hf O O Hf O Hf O Hf O O O O O O O O Hf Hf O Hf O O O O Hf O Hf O O O O In Ba O In O O O Ba In O O Ba O In O Ba O", "tags": "101110010000011110111100011001100101111000100010100000101101001000011010121221211211122112111121122211222212222121212122112212211112111222211212111111111111111111", "positions_angstrom": [[7.231, 8.269, 11.908], [4.267, 9.809, 9.049], [1.936, 0.921, 11.862], [0.369, 0.737, 11.513], [8.931, 9.758, 10.793], [1.011, 0.326, 7.002], [6.202, 9.382, 7.128], [5.531, 0.64, 14.521], [4.406, 6.244, 7.47], [1.91, 1.123, 5.9], [3.037, 5.492, 7.861], [6.726, 3.792, 5.441], [10.164, 8.204, 6.889], [1.089, 6.447, 10.26], [9.115, 0.153, 13.388], [0.227, 8.744, 12.403], [8.948, 3.729, 11.62], [7.624, 4.59, 7.859], [2.203, 8.872, 10.54], [6.613, 7.218, 14.137], [2.389, 10.138, 12.77], [2.817, 0.904, 10.49], [8.337, 10.475, 8.119], [10.288, 6.881, 9.43], [7.386, 8.302, 9.167], [1.96, 4.02, 9.656], [5.782, 9.706, 13.744], [5.408, 3.419, 7.722], [9.9, 5.67, 8.424], [1.844, 8.725, 12.147], [6.078, 8.264, 13.061], [10.489, 1.35, 7.707], [3.357, 1.663, 6.427], [1.847, 5.15, 10.833], [8.288, 2.269, 6.787], [2.163, 2.375, 12.429], [3.369, 5.64, 11.206], [4.451, 5.57, 13.546], [8.12, 8.376, 10.602], [9.252, 4.658, 5.937], [2.946, 2.609, 7.708], [0.332, 9.541, 6.276], [4.627, 1.7, 13.705], [2.288, 4.052, 8.036], [7.985, 3.82, 6.468], [8.599, 2.178, 9.423], [7.945, 2.897, 10.721], [4.647, 9.438, 7.508], [2.766, 10.062, 9.576], [0.233, 6.815, 6.254], [1.908, 10.267, 8.226], [6.268, 4.406, 8.712], [8.918, 1.454, 8.025], [4.84, 5.424, 6.104], [1.321, 3.446, 13.353], [10.433, 8.205, 8.503], [2.377, 7.384, 12.865], [6.64, 3.852, 10.149], [7.622, 9.087, 7.782], [9.148, 7.109, 10.566], [4.16, 0.255, 6.654], [5.475, 5.844, 8.679], [9.85, 10.107, 12.073], [4.175, 7.852, 7.26], [10.364, 5.351, 6.892], [8.543, 8.26, 6.729], [1.026, 4.237, 7.035], [3.774, 6.571, 12.523], [4.776, 7.797, 12.188], [4.233, 2.712, 5.51], [7.155, 1.896, 11.718], [5.255, 3.833, 6.126], [2.397, 3.805, 14.475], [6.091, 0.496, 24.408], [6.262, 2.262, 20.286], [6.094, 3.996, 24.418], [0.84, 0.494, 24.408], [7.706, 1.348, 19.268], [2.136, 9.236, 24.039], [9.378, 1.352, 16.319], [6.184, 5.686, 20.249], [8.861, 2.244, 22.649], [2.509, 10.094, 19.977], [7.245, 4.036, 19.915], [4.314, 8.683, 18.454], [8.533, 7.496, 24.46], [6.139, 5.742, 22.456], [4.287, 9.352, 20.305], [5.082, 3.845, 15.834], [6.136, 9.246, 22.451], [0.594, 5.886, 20.258], [-0.232, 0.456, 20.766], [2.026, 7.461, 20.066], [0.107, 4.366, 16.253], [6.14, 2.252, 22.454], [10.034, 6.193, 18.541], [0.723, 6.076, 16.984], [0.888, 5.74, 22.456], [2.138, 2.24, 24.042], [6.092, 7.497, 24.409], [3.618, 2.476, 15.552], [4.802, 3.935, 20.812], [7.387, 9.242, 24.034], [3.608, 9.238, 22.649], [9.974, 0.494, 22.934], [7.388, 2.242, 24.038], [7.315, 5.787, 16.373], [7.388, 5.743, 24.041], [2.137, 5.738, 24.044], [9.973, 7.493, 22.935], [3.281, 7.49, 24.466], [3.443, 6.866, 18.723], [3.286, 3.988, 24.468], [5.204, 2.464, 18.587], [4.722, 7.49, 22.938], [-0.404, 7.528, 20.859], [3.61, 5.74, 22.655], [0.623, 2.468, 16.458], [0.84, 7.49, 24.411], [9.977, 3.993, 22.939], [4.707, 7.366, 20.758], [0.778, 9.157, 20.311], [8.532, 0.49, 24.46], [8.859, 9.244, 22.643], [2.504, 2.548, 20.109], [3.28, 0.485, 24.462], [0.89, 2.25, 22.455], [0.221, 1.958, 18.378], [-0.166, 4.038, 20.751], [5.094, 0.562, 20.801], [3.65, 3.621, 18.98], [4.727, 3.992, 22.942], [4.803, 5.419, 18.676], [0.656, 2.263, 20.328], [2.643, 2.984, 17.243], [3.613, 2.242, 22.655], [0.886, 9.241, 22.452], [8.536, 3.991, 24.462], [4.722, 0.49, 22.936], [7.053, 1.235, 14.763], [6.06, 5.32, 14.947], [0.843, 3.993, 24.417], [8.103, 9.302, 17.045], [8.86, 5.743, 22.652], [7.314, 4.2, 13.961], [9.167, 0.296, 18.379], [4.778, 3.272, 11.927], [1.868, 1.298, 15.457], [8.481, 10.273, 15.344], [7.257, 6.925, 19.251], [1.145, 4.674, 12.225], [4.684, 0.631, 15.903], [9.301, 5.954, 13.734], [8.371, 2.44, 13.407], [0.137, 9.378, 18.442], [2.049, 5.198, 18.893], [7.436, 3.298, 17.356], [2.473, 7.106, 16.984], [8.314, 7.242, 17.535], [9.99, 7.162, 15.924], [2.49, 9.813, 17.056], [10.398, 2.977, 13.944]]}, "run_times": ["melt and quench of 2 cells with the learned potential PET-MAD, 64 runs (162 atoms): 2,210 to 11,181 s each on 4 vCPUs (AMD EPYC, Intel Xeon).", "r²SCAN relaxation, 127 runs (162 atoms): 112 to 1,257 s each on 16 vCPUs (AMD EPYC, Intel Xeon).", "HSE06 single point, 4 runs (162 atoms): 539 to 985 s each on 16 vCPUs (AMD EPYC, Intel Xeon)."]}